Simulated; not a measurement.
{"formula": "Sc2Se3", "space_group": "R-3", "property": "relaxed structure and formation energy", "method": {"name": "r²SCAN", "program": "dft", "known_error": "On compounds other than oxides and halides in our tests, it missed measured formation enthalpies by 0.06 eV per atom and volumes by 1.6% on average. Its competing phases and elements may have used any of our builds. Put on one zero, their energies agreed within 0.13 meV per atom in nine of ten, but about one magnetic run in fifty ended in another state."}, "notes": ["A learned potential took the relaxation's first steps, and DFT finished it. No distortion of lower symmetry was looked for, except any that an order of spins or orbitals brings, so the crystal may be unstable against one.", "The hull is built from a list of measured and predicted phases of these elements, in the same method. Most of those were relaxed by a learned potential and then loosely by DFT, which in a few left the potential's cell as it was.", "In our tests the cohesive energies of 22 transition metals missed by 0.4 eV per atom on average, and a compound carries its elements' errors in proportion.", "A label such as Sc1 counts that element's sites, in the structure's order.", "The formation energy is relative to hcp Sc (ferromagnetic in r²SCAN, unlike the real metal; the moments lower that metal by about 40 meV per Sc atom) and trigonal Se.", "The gap in r²SCAN is typically 20 to 30% too narrow, by our tests."], "structure": {"cell": {"a": 6.688, "c": 19.092}, "sites": [["Sc", "3a", 0, 0, 0], ["Sc", "3b", 0, 0, 0.5], ["Sc", "6c", 0, 0, 0.1778], ["Se", "18f", 0.0086, 0.3516, 0.7531]], "relaxed_in": "r²SCAN", "before_relaxation": {"source": "a calculated one from the Open Quantum Materials Database", "space_group": "R-3", "cell": {"a": 6.673, "c": 19.118}, "sites": [["Sc", "3a", 0, 0, 0], ["Sc", "3b", 0, 0, 0.5], ["Sc", "6c", 0, 0, 0.1767], ["Se", "18f", 0.0075, 0.3499, 0.7527]]}}, "values": {"formation_energy_eV_per_atom": -1.952, "energy_above_hull_meV_per_atom": 18, "cohesive_energy_eV_per_atom": 5.08, "band_gap_eV": 1.31, "gap_is_direct": false, "least_direct_gap_eV": 1.5, "density_g_per_cm3": 4.4, "volume_Å3_per_atom": 24.65, "magnetic_order": "none", "dimensions_of_bonding": 3, "is_polar": false, "nearest_neighbours_Å": {"Sc–Se": 2.67}, "neighbours": {"Sc1": "6 Se at 2.70 Å and 2 Sc at 3.39 Å [ScSe₆ octahedron, angles 87 to 93°]", "Sc2": "6 Se at 2.70 Å [ScSe₆ octahedron]", "Sc3": "6 Se (3 at 2.67 and 3 at 2.76 Å) and 1 Sc at 3.39 Å [ScSe₆ octahedron, angles 84 to 98°]", "Se": "4 Sc (1 at 2.67, 2 at 2.70 and 1 at 2.76 Å)"}, "lowest_mixture_of_other_formulas": [{"formula": "Sc5Se8", "space_group": "C2/m", "share_of_atoms": 0.65, "formation_energy_eV_per_atom": -1.818, "structure_is_from": "Alexandria"}, {"formula": "Sc3Se4", "space_group": "C2/m", "share_of_atoms": 0.35, "formation_energy_eV_per_atom": -1.966, "structure_is_by_analogy": true}], "energy_above_that_mixture_meV_per_atom": -82}, "measured": ["Measured on Sc2Se3 (Fddd): band gap 2.13 eV.", "Measured on Sc2Se3 (Fddd): cohesive energy 4.91 eV per atom (heats of formation).", "Measured on Sc2Se3 (Sc2S3 type, orthorhombic, Fddd): density 4.55 g/cm³ (298 K)."], "notes_on_the_results": {"notes": ["Through its 6 Se, Sc1 shares faces with 2 Sc, and corners with 12 Sc (Sc–Se–Sc 130 to 135°). Through its 6 Se, Sc2 shares edges with 6 Sc, and corners with 6 Sc (Sc–Se–Sc 135°). Through its 6 Se, Sc3 shares a face with 1 Sc, edges with 6 Sc, and corners with 3 Sc (Sc–Se–Sc 130°).", "The crystal lies 18 meV per atom above another structure of this formula, one from the Materials Project in space group Fddd. That structure has a formation energy of −1.970 eV per atom and 24.3 Å³ per atom, and is listed with 20 atoms in its primitive cell. On its own mesh of k-points, that structure's gap is 1.0 eV in r²SCAN (a full calculation, which looks between those k-points, may find it up to 1 eV narrower, or closed). The Materials Project or the COD lists a sample in that space group.", "No moments survive from a start with parallel spins.", "The band gap is indirect, from Γ to a point near k = (0.34, 0.32, 0.21). The least direct gap lies at Γ. Here k is in the reciprocal axes of the conventional cell."]}, "run_times": {"relaxation_and_ground_state": ["The learned potential PET-MAD, first guess at the structure, which DFT may not use (10 atoms): 15 s on 4 vCPUs (AMD EPYC).", "r²SCAN single point, 2 runs (10 atoms): 12 s (50 k-points, spin-polarised) and 14 s (196 k-points) on 4 vCPUs (AMD EPYC).", "r²SCAN relaxation (10 atoms, 50 k-points, 4 steps): 9 s on 4 vCPUs (AMD EPYC).", "r²SCAN single point with band energies, 3 runs (10 atoms, 50 k-points): from 9 s (bands at 15 k-points) to 12 s (bands at 25 k-points) on 4 vCPUs (AMD EPYC), summing to 33 s.", "Together these used 5.5 vCPU-minutes."]}}